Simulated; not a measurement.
{"formula": "Fe3AlC", "space_group": "R-3m", "property": "magnetic moments under pressure", "method": {"name": "r²SCAN, from cells of slightly less and more volume with the shape and atoms relaxed, at 0 K", "program": "dft", "known_error": "In our tests of r²SCAN on three strongly magnetic metals, the net moment's fall with pressure was within 12% of the measured one in two of them, but three times too small in YFe₂, and in 29 crystals whose d ln m/d ln V was 1 or more, another meta-GGA found no magnetic order in half, and typically differed by a factor of two in the rest."}, "notes": ["The remaining notes are on the crystal's structure and ground state.", "r²SCAN puts the magnetic metals Cr, Fe and Co too low in energy beside many of their compounds, so one that has been made can seem unstable, most of all where that element is among its competing phases.", "r²SCAN can give a metal moments that are too large, or that the real one lacks, and can choose the wrong order."], "values": {"log_moment_slope_with_log_volume": 1.41, "hydrostatic_bulk_modulus_GPa": 159}, "structure": {"cell": {"a": 5.304, "c": 6.837}, "sites": [["Fe", "9d", 0.5, 0, 0.5], ["Al", "3b", 0, 0, 0.5], ["C", "3a", 0, 0, 0]], "relaxed_in": "r²SCAN", "starting_structure": "a calculated one from the Materials Project"}, "ground_state": {"method": "r²SCAN", "program": "dft", "energy_above_hull_meV_per_atom": 114, "magnetic_order": "antiferromagnetic"}, "notes_on_the_results": {"notes": ["With 2% less and more volume (steps of 0.02 in ln V), and the shape and atoms relaxed, in the same magnetic order, the pressure changes by +3.31 and −3.06 GPa, which is a bulk modulus of 159 GPa. Each 1% of volume changes a by 0.28% and c by 0.43%.", "The integral of the spin density's size, which is 1.50 μB per atom, changes by −2.90% when squeezed and by +2.72% when stretched, so d ln m/d ln V is 1.41.", "The remaining notes are on the crystal's structure and ground state.", "The crystal's relaxation began in space group Pm-3m with 5 atoms in the primitive cell, and didn't keep that symmetry."]}, "run_times": {"this_property": ["r²SCAN relaxation in a fixed cell, 5 runs (10 atoms, 1,024 k-points, spin-polarised, 1 step): 21 to 36 s each on 16 vCPUs, summing to 2.5 min."]}}